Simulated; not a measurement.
{"formula": "Ca3ZnMnO6", "space_group": "R-3c", "property": "electronic permittivity and Born charges", "method": {"name": "HSE06 perturbation theory, with the ions held, on the structure from r²SCAN+U (U = 1.7 eV on Mn), in its magnetic order", "program": "dft", "known_error": "In our tests of HSE06 on 15 magnetic insulators, beside four in which it gave no value or didn't finish, the electronic permittivity was typically 6% from the measured one, and no crystal's mean error was much over 10%, except in two compounds of Eu, whose values were 20 and 51% too high."}, "notes": ["The indices and the reflectance, at normal incidence, hold well below the gap and above the vibrations, and the polarisability is by Clausius and Mossotti's relation. A single permittivity is a mean over directions, and the single index and the reflectance follow from the mean electronic permittivity. The principal indices are listed lowest first, and the birefringence is their spread.", "Tensors have x along a and y in the plane of a and b, and a Born tensor is that of the atom at its site's listed position, with a row for each direction of the field.", "The structure's stability wasn't tested in HSE06.", "The remaining notes are on the crystal's structure and ground state.", "In our tests on oxides, the gap in r²SCAN with a U missed measured ones by 0.5 eV on average, and was about as often too wide as too narrow.", "r²SCAN+U can choose the wrong magnetic order, or give one to a crystal that really has none."], "structure": {"cell": {"a": 9.116, "c": 10.588}, "sites": [["Ca", "18e", 0.3624, 0, 0.25], ["Zn", "6a", 0, 0, 0.25], ["Mn", "6b", 0, 0, 0], ["O", "36f", 0.0248, 0.1787, 0.3924]], "relaxed_in": "r²SCAN+U (U = 1.7 eV on Mn)", "starting_structure": "a calculated one from the Materials Project"}, "values": {"electronic_permittivity": 4.16, "refractive_index": 2.04, "principal_refractive_indices": [2.0, 2.0, 2.119], "birefringence": 0.119, "reflectance_below_the_gap": 0.117, "electronic_polarisability_Å3_per_formula_unit": 15.6, "electronic_permittivity_tensor": [[4.0, 0, 0], [0, 4.0, 0], [0, 0, 4.49]], "born_charges_e": [{"site": "Ca", "mean": 2.55, "tensor": [[2.57, 0, 0], [0, 2.79, 0.39], [0, 0.3, 2.28]]}, {"site": "Zn", "mean": 2.09, "tensor": [[1.45, 0, 0], [0, 1.45, 0], [0, 0, 3.37]]}, {"site": "Mn", "mean": 3.82, "tensor": [[3.47, 0.05, 0], [-0.05, 3.47, 0], [0, 0, 4.52]]}, {"site": "O", "mean": -2.26, "tensor": [[-1.79, 0.51, -0.24], [0.39, -2.53, 0.54], [-0.32, 0.66, -2.46]]}]}, "ground_state": {"method": "r²SCAN+U", "program": "dft", "energy_above_hull_meV_per_atom": 0, "magnetic_order": "antiferromagnetic"}, "run_times": {"this_property": ["HSE06 single point (22 atoms, 3×3×3 k-mesh, spin-polarised): 1.7 min on 16 vCPUs (AMD EPYC).", "HSE06 DFPT permittivity and Born charges with their ground state (22 atoms, 3×3×3 k-mesh, spin-polarised): 9.0 min on 32 vCPUs (AMD EPYC).", "Together these used 5.3 vCPU-hours."]}}